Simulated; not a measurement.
{"formula": "Sc4FeCu", "space_group": "P4/mmm", "property": "altermagnetism and spin splitting", "method": {"name": "r²SCAN", "program": "dft", "known_error": "Its classing of a given order agreed with a second analysis for all 137 antiferromagnets in our tests, so it is as sure as the calculated order and structure."}, "notes": ["The remaining notes are on the crystal's structure and ground state.", "r²SCAN puts the magnetic metals Cr, Fe and Co too low in energy beside many of their compounds, so one that has been made can seem unstable, most of all where that element is among its competing phases.", "r²SCAN can give a metal moments that are too large, or that the real one lacks, and can choose the wrong order."], "values": {"is_altermagnet": false, "largest_spin_moment_within_a_sphere_μB": 2.33}, "structure": {"cell": {"a": 3.212, "c": 11.539}, "sites": [["Sc", "2g", 0, 0, 0.3615], ["Sc", "2h", 0.5, 0.5, 0.1343], ["Fe", "1a", 0, 0, 0], ["Cu", "1d", 0.5, 0.5, 0.5]], "relaxed_in": "r²SCAN", "starting_structure": "a calculated one from the Alexandria database"}, "ground_state": {"method": "r²SCAN", "program": "dft", "energy_above_hull_meV_per_atom": 96, "magnetic_order": "antiferromagnetic"}, "notes_on_the_results": {"notes": ["In the calculated order, spins are parallel out to 10.16 Å, and opposed in all of the Fe–Fe pairs at 11.54 Å and in none at 11.58 Å. The real crystal's pattern can be another.", "It isn't an altermagnet, since a translation takes one spin's atoms to the other's, which makes the two spins' bands the same at every k-point. None of the orders that were searched is one."]}}